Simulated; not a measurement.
{"material": "amorphous Si₇₉B₂₁ oxynitride with 22% N", "family": "silicate glasses and oxynitrides", "design": {"base": "Si", "second": "B", "second_percent": 21, "third": null, "third_percent": 0, "fourth": null, "fourth_percent": 0, "nitrogen": 22}, "nominal_atomic_percent": {"B": 7.76, "N": 13.87, "O": 49.19, "Si": 29.18}, "method": "One cell of this glass, which learned potentials quenched from the melt and DFT then relaxed. One cell's values scatter about the glass's. Springs kept the hot anions from pairing. So fast a quench leaves more disorder than a real glass has, and the composition may really crystallise or unmix. VASP then calculated the cells in r²SCAN+rVV10 at one k-point, without spin. A cell counts as relaxed if no force is over 0.15 eV/Å. A learned potential proposes how the ions follow a strain or a field, and directions in which it slides are pinned. That can leave one cell's modulus a fifth too high. The moduli are Voigt's averages, an upper bound. Neighbours are counted within 1.32 times the cation's usual distance to its three nearest anions, and their means are over the cations. The mean bond length averages each kind of bond's median. The formation energy is from the elements' crystals and molecules, whose runs had their own cutoff and k-meshes, with no correction. The electrons' responses are plain r²SCAN's. The spectrum is of independent electrons on a finer mesh, with the empty bands raised by HSE06's shift. Tauc's line is fitted where α is 30,000 to 200,000 per cm, and no gap is given where it ends well below the cells' lowest transitions. The index is at 633 nm, from ε∞ in a finite field, with that spectrum's dispersion.", "check_against_measurements": {"summary": "Against measurements on dense films and bulk glasses of oxides and oxynitrides, this method's mean error, and its root-mean-square error in a change, were: density 1% low and 5% (45 cases); Young's modulus 18% low and 21% (29 cases); index 1% high and 3% (34 cases); dielectric constant κ 3% low and 37% (76 cases); Tauc gap 13% low and 23% (31 cases, and 1 with no value). Over amorphous materials of all sorts, they were 1% high and 2% for 50 bond lengths, and 1% high and 13% for 53 coordination numbers. No formation energy or thermal conductivity was compared.", "properties": {"density": {"bar": "met", "least_change_taken_as_resolved": "12%"}, "Young's modulus": {"bar": "missed, with an error in a change of 21% (23% among films), against a bar of 11% and 64% for predicting no change", "least_change_taken_as_resolved": "26%"}, "refractive index": {"bar": "missed, with an error in a change of 4.1% among films, against a bar of 3.5% and 19% for predicting no change", "least_change_taken_as_resolved": "7%"}, "dielectric constant κ": {"bar": "missed, with an error in a change of 37% (45% among films), against a bar of 15% and 90% for predicting no change", "least_change_taken_as_resolved": "45%"}, "Tauc gap": {"bar": "missed, with an error in a change of 23%, against a bar of 9% and 39% for predicting no change", "least_change_taken_as_resolved": "26%"}, "mean bond length": {"bar": "missed, with an error in a change of 2.7% among films, against a bar of 2% and 22% for predicting no change", "least_change_taken_as_resolved": "4%"}, "mean coordination number": {"bar": "missed, with an error in a change of 13% (15% among films), against a bar of 10% and 69% for predicting no change", "least_change_taken_as_resolved": "17%"}}}, "caution": "Some of these results are doubtful; see the notes after them.", "atoms_in_the_cell": {"B": 8, "N": 14, "O": 49, "Si": 29}, "density_g_per_cm3": 2.346, "youngs_modulus_gpa": 71.737, "mean_coordination": 3.757, "mean_bond_length_angstrom": 1.614, "formation_energy_ev_per_atom": -2.366, "bulk_modulus_gpa": 44.246, "shear_modulus_gpa": 29.166, "failures": [], "structure_from_the_learned_potential": {"cubic_cell_side_angstrom": 11.066, "positions_angstrom": {"B": [[5.904, 1.098, 5.292], [2.595, 5.053, 2.237], [2.322, 1.633, 10.878], [3.457, 3.676, 4.329], [10.781, 3.329, 9.756], [2.813, 8.637, 9.041], [1.292, 2.262, 4.074], [6.042, 8.931, 7.688]], "N": [[8.282, 6.078, 0.209], [3.175, 5.868, 1.131], [1.966, 1.166, 0.921], [2.809, 10.675, 3.107], [7.357, 4.352, 3.147], [3.319, 4.942, 3.509], [2.065, 8.957, 7.772], [5.561, 5.781, 10.533], [6.879, 8.404, 0.394], [7.6, 1.981, 2.401], [10.716, 4.908, 6.418], [2.755, 2.365, 4.13], [9.559, 8.495, 1.186], [5.959, 6.325, 1.948]], "O": [[7.997, 10.5, 0.072], [4.406, 3.892, 5.307], [9.024, 3.051, 4.882], [6.901, 6.277, 4.809], [10.1, 2.311, 7.11], [2.193, 10.952, 5.601], [5.167, 0.803, 9.269], [6.609, 8.787, 4.952], [4.997, 3.316, 9.852], [9.477, 0.088, 8.608], [4.604, 0.752, 5.068], [0.042, 5.667, 3.889], [8.664, 8.729, 9.331], [3.516, 8.645, 1.224], [5.198, 3.745, 1.456], [6.416, 7.727, 7.205], [7.475, 4.178, 9.559], [0.755, 0.387, 7.665], [10.505, 8.978, 7.668], [6.218, 2.205, 6.066], [2.751, 2.102, 9.752], [4.034, 2.633, 7.544], [1.101, 7.857, 0.864], [9.984, 3.593, 2.568], [0.466, 4.142, 8.944], [8.445, 6.816, 2.802], [1.435, 4.337, 2.071], [10.577, 5.905, 1.415], [0.725, 6.645, 8.165], [7.732, 9.845, 2.785], [5.157, 9.646, 3.087], [6.31, 9.484, 8.958], [3.835, 9.45, 9.451], [5.155, 9.801, 7.126], [3.294, 0.269, 7.886], [3.121, 7.828, 3.611], [9.435, 5.684, 8.783], [0.575, 2.998, 4.955], [11.019, 9.617, 10.242], [9.841, 3.852, 10.601], [0.273, 7.57, 5.8], [0.714, 1.268, 3.338], [2.614, 7.576, 9.914], [6.824, 0.28, 4.707], [0.423, 10.231, 1.769], [4.566, 6.913, 5.47], [10.901, 1.985, 9.607], [2.148, 6.002, 5.496], [5.759, 4.509, 7.649]], "Si": [[6.094, 7.417, 5.603], [3.349, 6.457, 4.495], [9.276, 6.829, 1.398], [11.018, 4.819, 2.511], [8.775, 4.973, 10.086], [8.068, 9.379, 1.304], [3.633, 9.181, 2.771], [0.519, 6.009, 5.383], [1.479, 0.299, 2.231], [6.539, 9.966, 3.868], [4.838, 5.357, 1.039], [10.316, 3.302, 5.838], [8.589, 3.125, 3.303], [6.704, 6.725, 0.402], [4.575, 10.548, 8.51], [10.572, 1.222, 8.213], [5.156, 3.342, 6.632], [10.852, 5.338, 8.077], [2.048, 10.637, 7.183], [0.676, 8.024, 7.321], [7.41, 9.323, 10.136], [0.028, 9.074, 0.725], [5.92, 4.531, 9.327], [6.542, 3.228, 2.208], [2.634, 7.464, 0.491], [7.106, 5.991, 3.219], [9.95, 9.646, 9.006], [4.229, 2.136, 9.061], [3.127, 0.65, 4.479]]}}, "structure_relaxed_by_dft": {"cubic_cell_side_angstrom": 11.001, "positions_angstrom": {"B": [[5.901, 1.067, 5.313], [2.563, 5.014, 2.205], [2.292, 1.648, 10.82], [3.444, 3.653, 4.277], [10.705, 3.315, 9.757], [2.826, 8.595, 8.964], [1.269, 2.237, 4.077], [6.036, 8.873, 7.607]], "N": [[8.202, 6.067, 0.227], [3.133, 5.823, 1.101], [1.967, 1.317, 0.99], [2.816, 10.624, 3.058], [7.369, 4.324, 3.003], [3.293, 4.917, 3.468], [2.064, 8.92, 7.711], [5.499, 5.78, 10.469], [6.822, 8.404, 0.397], [7.504, 1.897, 2.47], [10.642, 4.89, 6.41], [2.727, 2.365, 4.106], [9.512, 8.461, 1.175], [5.89, 6.296, 1.954]], "O": [[7.97, 10.486, 0.062], [4.464, 3.856, 5.197], [8.935, 3.055, 4.881], [6.866, 6.111, 4.811], [10.014, 2.328, 7.124], [2.184, 10.896, 5.55], [5.175, 0.855, 9.162], [6.686, 8.629, 4.912], [4.86, 3.346, 9.758], [9.396, 0.099, 8.548], [4.602, 0.778, 5.02], [0.04, 5.58, 3.872], [8.594, 8.674, 9.256], [3.507, 8.586, 1.211], [5.152, 3.704, 1.437], [6.402, 7.643, 7.193], [7.378, 4.129, 9.539], [0.773, 0.42, 7.647], [10.43, 8.955, 7.558], [6.209, 2.164, 6.106], [2.684, 2.028, 9.646], [3.957, 2.67, 7.442], [1.092, 7.796, 0.828], [9.943, 3.482, 2.554], [0.457, 4.144, 8.957], [8.362, 6.831, 2.801], [1.422, 4.272, 2.038], [10.491, 5.846, 1.424], [0.69, 6.642, 8.146], [7.705, 9.821, 2.777], [5.143, 9.538, 3.142], [6.289, 9.504, 8.865], [3.848, 9.413, 9.373], [5.151, 9.729, 7.023], [3.326, 0.284, 7.8], [3.068, 7.781, 3.597], [9.336, 5.642, 8.75], [0.554, 2.964, 4.968], [10.965, 9.541, 10.13], [9.743, 3.824, 10.585], [0.299, 7.524, 5.734], [0.694, 1.225, 3.361], [2.643, 7.524, 9.823], [6.815, 0.202, 4.792], [0.45, 10.209, 1.679], [4.553, 6.872, 5.435], [10.841, 1.967, 9.608], [2.154, 5.926, 5.491], [5.72, 4.52, 7.587]], "Si": [[6.102, 7.296, 5.589], [3.329, 6.409, 4.464], [9.215, 6.802, 1.409], [10.945, 4.735, 2.49], [8.676, 4.937, 10.06], [8.036, 9.361, 1.298], [3.617, 9.12, 2.759], [0.522, 5.95, 5.356], [1.479, 0.329, 2.209], [6.541, 9.86, 3.895], [4.788, 5.319, 1.035], [10.231, 3.294, 5.836], [8.536, 3.059, 3.29], [6.629, 6.724, 0.413], [4.613, 10.5, 8.432], [10.508, 1.229, 8.201], [5.139, 3.339, 6.57], [10.77, 5.321, 8.066], [2.051, 10.599, 7.131], [0.674, 7.993, 7.255], [7.363, 9.309, 10.072], [0.038, 9.022, 0.686], [5.838, 4.531, 9.267], [6.504, 3.166, 2.157], [2.627, 7.406, 0.463], [7.058, 5.938, 3.195], [9.878, 9.589, 8.914], [4.153, 2.133, 8.949], [3.127, 0.657, 4.435]]}}, "notes_on_the_results": {"known_limit": "Over the 6 cells of amorphous Si₇₉B₂₁ oxynitride with 22% N, 7 of the 47 B atoms have only two neighbours. The learned potential's fast quench often leaves such atoms, so boron's coordination here, and the properties that depend on it, needn't be a real glass's."}, "run_times": ["melt and quench on the learned potential PET-MAD-S 1.6 (with VASP's single points, to correct its pressure), 6 runs (98 to 103 atoms): 6,267 to 6,932 s each on 4 vCPUs (AMD EPYC).", "r²SCAN+rVV10 relaxation in VASP, 6 runs (98 to 103 atoms): 256 to 2,154 s each on 16 vCPUs (AMD EPYC).", "r²SCAN response to a field in VASP, 4 runs (100 to 103 atoms): 1,067 to 2,002 s each on 16 vCPUs (AMD EPYC).", "r²SCAN+rVV10 force constants in VASP, 4 runs (100 to 103 atoms): 436 to 606 s each on 16 vCPUs (AMD EPYC, Intel Xeon).", "r²SCAN+rVV10 elastic constants in VASP, 6 runs (98 to 103 atoms): 652 to 1,296 s each on 16 vCPUs (AMD EPYC, Intel Xeon).", "HSE06 levels in VASP, 4 runs (100 to 103 atoms): 126 to 162 s each on 16 vCPUs (AMD EPYC).", "r²SCAN optical spectrum in VASP, 4 runs (100 to 103 atoms): 464 to 563 s each on 16 vCPUs (AMD EPYC).", "r²SCAN response to a field in VASP (again, by damped steps, as the Born charges had missed their sum rule), 2 runs (100 to 103 atoms): 1,356 to 1,600 s each on 16 vCPUs (AMD EPYC, Intel Xeon)."]}